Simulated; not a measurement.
{"formula": "CeLuCu2O2Te2", "space_group": "P4mm", "property": "Bader charges", "method": {"name": "r²SCAN, with Bader's analysis of the density", "program": "our DFT code", "known_error": "In our tests on over 100 crystals, our DFT code's and VASP's mean charges of an element differed by 0.01 e in the median, and by about 0.3 e at most, in perchlorates, where our DFT code's match a calculation with all the electrons."}, "notes": ["A Bader charge is not an oxidation state: in a salt it's usually smaller, and in an alloy it also counts how the atoms share the space.", "Our own script averages the atoms' charges, and gives any maximum of the density on a bond between two like atoms of a non-metal or metalloid to those atoms.", "The values leave out spin–orbit coupling.", "The remaining notes are on the crystal's structure and ground state.", "r²SCAN leaves the 4f electron of trivalent Ce at the Fermi level, which can make an insulator a metal. A partly filled 4f shell has several states in r²SCAN, and a calculation can end in one that is up to 0.1 eV per atom above the lowest.", "Beside the open 4f shell of trivalent Ce, Eu or Yb, the gap in r²SCAN usually opens at the 4f levels, and was 4 to 8 times too narrow in our tests on five oxides.", "r²SCAN can choose the wrong magnetic order, or give one to a crystal that really has none."], "caution": "The crystal's structure or ground state is in some doubt; see the notes after the results.", "structure": {"cell": {"a": 4.013, "c": 9.422}, "sites": [["Ce", "1a", 0, 0, 0], ["Lu", "1b", 0.5, 0.5, 0.2359], ["Cu", "2c", 0.5, 0, 0.6201], ["O", "2c", 0.5, 0, 0.131], ["Te", "1a", 0, 0, 0.4357], ["Te", "1b", 0.5, 0.5, 0.8016]], "relaxed_in": "r²SCAN", "starting_structure": "a calculated one from the Open Quantum Materials Database"}, "values": {"mean_charges_e": {"Ce": 1.96, "Lu": 2.12, "Cu": 0.24, "O": -1.38, "Te": -0.89}, "mean_basin_volumes_Å3": {"Ce": 18.7, "Lu": 13.9, "Cu": 14.2, "O": 12.9, "Te": 32.4}}, "ground_state": {"method": "r²SCAN", "program": "our DFT code", "energy_above_hull_meV_per_atom": 68, "magnetic_order": "ferromagnetic", "kind_of_order_is_decided_in_this_method": false}, "notes_on_the_results": {"notes": ["The remaining notes are on the crystal's structure and ground state.", "The magnetic order is undecided, since the lowest states are too close to rank with confidence."]}, "run_times": {"this_property": ["Our DFT code, r²SCAN single point with Bader charges (8 atoms, 576 k-points, spin-polarised): 3.7 min on 4 vCPUs (Intel Xeon)."]}}